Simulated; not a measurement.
{"formula": "NpAsTe", "space_group": "P2_1/m", "property": "magnetic ground state among collinear orders", "method": {"name": "r²SCAN+rVV10", "program": "dft", "known_error": "On compounds of Ce, Yb and the actinides in our tests, it told rightly whether a magnet has a net moment or is an antiferromagnet in 29 of 41, and gave moments to 30 of 43 that have no magnetic order."}, "notes": ["The moments are spins alone, and a site's is that within a sphere whose radius is about 0.4 of its atom's shortest bond.", "The values with spin–orbit coupling rest on a further run, with no atom moved and the spins started along c. All the others leave it out.", "A partly filled 5f shell has several states in r²SCAN, and a calculation can end in one that is up to 0.1 eV per atom above the lowest, with another gap and another ranking of the magnetic orders. In our tests, r²SCAN's volumes for metals with moments on uranium, plutonium or americium ran from 6% too small to 15% too large. An order of the 5f electrons can distort a crystal far more here than it really does: in our tests it strained a cubic one by 3.5%.", "The moments on neptunium are the spins alone, without the orbital moment, which opposes the spin and is usually as large or larger. The real moments on neptunium, and their order, may be quite different, and in many such metals they vanish.", "The fillings of the 5f orbitals in these states weren't compared, so some of the difference between them may not be a coupling of the spins.", "DFT can miss strong correlation in the 5f bands of neptunium, so the real states at the Fermi level may be quite different.", "r²SCAN+rVV10 can give a metal moments that are too large, or that the real one lacks, and can choose the wrong order."], "caution": "Some of these results are doubtful; see the notes after them.", "structure": {"cell": {"a": 4.162, "b": 4.134, "c": 9.082, "beta": 91.31}, "sites": [["Np", "2e", 0.239, 0.25, 0.2531], ["As", "2e", 0.7152, 0.25, 0.9994], ["Te", "2e", 0.2537, 0.25, 0.626]], "relaxed_in": "r²SCAN+rVV10", "starting_structure": "a calculated one from the Materials Project"}, "values": {"magnetic_order": "antiferromagnetic", "kind_of_order_is_decided_in_this_method": true, "net_moment_μB_per_formula_unit": 0.0, "site_moments_μB": {"Np": [3.68, -3.68], "Te": [0.05, -0.05]}, "with_spin_orbit": {"sizes_of_spin_moments_μB": {"Np": 3.51}}, "without_it_on_the_same_k_points": {"sizes_of_spin_moments_μB": {"Np": 3.68}}, "list_of_orders_from_another_structure_or_filling": [{"order": "spins opposed in half of the Np–Np pairs at 4.14 Å, half at 5.31 Å and all at 5.86 Å", "energy_meV_per_magnetic_atom": -241}, {"order": "spins opposed in all of the Np–Np pairs at 4.14 Å, half at 5.31 Å and none at 5.86 Å", "energy_meV_per_magnetic_atom": -130}, {"order": "spins opposed in none of the Np–Np pairs at 4.14 Å, half at 5.31 Å and none at 5.86 Å", "energy_meV_per_magnetic_atom": -125}, {"order": "the ground state's order (spins opposed in none of the Np–Np pairs at 4.14 Å, all at 5.31 Å and none at 5.86 Å)", "energy_meV_per_magnetic_atom": -124}, {"order": "parallel spins", "energy_meV_per_magnetic_atom": 0}]}, "ground_state": {"method": "r²SCAN+rVV10", "program": "dft", "energy_above_hull_meV_per_atom": 0}, "notes_on_the_results": {"notes": ["By their coarse meshes of k-points, the list's energies can be several meV off.", "The runs in the list of orders had another structure, spin state or filling of the orbitals than the ground state, so their energies don't measure the coupling of its spins.", "The crystal's relaxation began in space group P4/nmm with 6 atoms in the primitive cell, and didn't keep that symmetry.", "Spins are parallel out to 4.16 Å, and opposed in all of the Np–Np pairs at 5.36 Å and in all at 5.38 Å. The spins form alternating (001) layers, 4.6 Å apart.", "This is the lowest state found from six collinear starts. The list's distances and energies, per Np, are from rougher runs with fewer k-points, on the structure to which parallel spins first relaxed. With the two compared states relaxed and with the full k-points, this state lies 164 meV per Np below parallel spins. The order that is lowest in the list ends 17.4 meV per Np above this one. The list leaves out further states, from +2.2 up.", "Parallel spins gain 130 meV per Np by a distortion that changes the crystal's symmetry, to which an opposed order led, and the comparison allows for that. Much of that gain may come from another filling of the f orbitals, and not from the atoms' moves."]}}